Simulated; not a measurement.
{"material": "amorphous SiO₂/largely crystalline HfO₂ with an oxide layer of 75% Y and 25% Ge", "family": "dipole layers between amorphous silica and largely crystalline hafnia", "design": {"dopant": "Y", "codopant": "Ge", "share": 25}, "added_cations_1e14_per_cm2": {"Ge": 1.81, "Y": 5.44}, "method": "Learned potentials made this structure. NEP89 quenched the two films, and PET-MAD relaxed them, and then, with every mass set to 25 u, melted the middle of the stack at 5000 K, held it at 3200 K for 4.5 ps, cooled it to 1400 K in 9 ps and then to 100 K, and relaxed it. r²SCAN at 500 eV (PAW, Γ point, dipole correction) then relaxed it for up to 12 steps, towards 0.12 eV/Å. Atoms tagged 0 stayed where the potentials put them, and those tagged 2 moved as one body. The undoped stacks' and crystalline oxides' values were calculated beforehand in the DFT code, with the same PAW files. A threshold shift is the vacuum step of a blank, which is the same stack with a layer of HfO₂, less this stack's.", "check_against_measurements": "This method missed its check: for six elements, differences between mean shifts were 0.32 V off, where 0.25 was allowed and predicting no change gives 0.44. That supports a large change's direction, and not its size. The other quantities are unchecked. No measured shift was compared for Ge. Measured with Y alone, in other stacks: −0.14 V for 0.1 nm of its oxide, and −0.22 V for 0.7 nm (Zheng et al., IEEE Transactions on Electron Devices, 2022).", "limits": "There is no silicon channel, gate metal or fixed charge, and the layer was put at the interface by hand. The potentials have no explicit long-range electrostatics. PET-MAD's energies favour large dipoles more than r²SCAN's do, so it probably exaggerates differences between layers. The slab's free faces can set its gap. The melt's height is fixed by an assumed volume for each oxide, which the added thickness mostly repeats.", "note": "This is one small glass. Its step scatters from glass to glass by 0.6 to 1.2 V, depending on the layer, so only the mean of many is a prediction. A state's shares are as the DFT code divides it among the atoms, and another division would give other shares.", "zero_of_the_shifts": "The blank only adds HfO₂ to HfO₂, which should shift nothing, yet its vacuum step lies 0.26 ± 0.05 V from that of the stack with no layer, for an unknown cause. So the zero of these shifts is unsure by about that much, and those from the blank were mostly more negative than the measured ones.", "threshold_shift_of_all_cells_V": {"mean": -0.322, "standard_error": 0.075, "cells": 128, "mean_from_the_stack_with_no_layer": -0.057}, "r2SCAN": {"vacuum_step_hafnia_less_silica_eV": -0.88, "slab_gap_eV": 4.299, "highest_filled_state_shares": {"O": 0.95, "Si": 0.0, "Hf": 0.05, "Y": 0.0, "Ge": 0.0}, "lowest_empty_state_shares": {"O": 0.6, "Si": 0.07, "Hf": 0.12, "Y": 0.05, "Ge": 0.16}, "threshold_shift_V": -0.91, "largest_force_left_eV_per_angstrom": 0.075, "dopants": {"Ge": {"effective_coordination_number": 3.93, "oxygen_bond_angstrom": 1.765, "share_of_its_oxygens_on_Si": 0.38, "share_of_its_oxygens_on_Hf": 0.5}, "Y": {"effective_coordination_number": 5.51, "oxygen_bond_angstrom": 2.259, "share_of_its_oxygens_on_Si": 0.29, "share_of_its_oxygens_on_Hf": 0.82}}, "Si_O_Si_bridges": 42, "oxygens_on_one_Si": 12, "O_O_bonds": 0}, "structure_from_the_learned_potentials": {"cell_angstrom": [10.5, 10.5, 29.0], "elements": "O O Si O Si O Si O O O O Si O Si O O Si O O O O O O Si O O O O Si O O O Si Si Si O O Si O O Si O Si O O Si Si O O Si O Si Si O Si Si O O O O O O O O O O O Si O O Si Si Hf O O Hf O Hf Hf O O O O O O Hf O Hf O O O O O Hf Hf O Hf Hf O O Hf Hf O O Hf Hf Hf O O Hf O Hf O O O O O O Hf Hf O O O Hf O Hf O O O O O O O O O O O O Hf O O O Hf Hf Y O Y O O Y Ge O O O Ge O O O Y O O O O Y Y", "tags": "111000110001001010101111110011110111101001001100010100001011100110110101222222112212222211212222122111211211212111222212121211211121111121121121111111111111111111111", "positions_angstrom": [[7.02, 2.869, 10.585], [3.227, 5.552, 9.863], [0.45, 5.575, 11.831], [10.055, 2.446, 8.923], [4.059, 4.326, 5.973], [10.076, 6.903, 7.765], [2.521, 6.874, 10.54], [9.186, 0.866, 12.789], [9.13, 8.247, 5.886], [6.52, 6.773, 7.728], [8.006, 0.011, 5.818], [4.622, 9.163, 10.589], [5.602, 4.932, 5.907], [1.937, 6.441, 5.665], [1.218, 7.304, 9.679], [5.473, 0.71, 6.555], [5.787, 5.623, 11.733], [7.048, 4.171, 7.96], [7.178, 6.432, 11.939], [9.766, 10.467, 7.671], [8.89, 0.417, 10.135], [5.619, 8.146, 9.859], [4.723, 0.104, 9.8], [3.708, 1.342, 9.392], [4.255, 2.898, 9.548], [9.737, 6.631, 11.698], [3.003, 5.303, 5.127], [2.064, 6.485, 7.29], [9.379, 10.288, 11.55], [8.178, 5.214, 16.598], [1.891, 3.378, 9.033], [4.632, 6.625, 12.237], [3.913, 1.186, 6.399], [8.38, 6.537, 10.839], [7.039, 4.229, 9.617], [6.025, 8.002, 14.162], [1.855, 6.386, 11.928], [9.46, 9.825, 6.181], [8.337, 5.104, 10.034], [7.665, 1.368, 8.013], [1.809, 9.397, 5.922], [8.108, 7.659, 9.687], [6.841, 5.403, 6.904], [6.835, 9.361, 7.931], [8.525, 9.055, 12.071], [0.545, 3.267, 9.861], [6.793, 7.977, 8.787], [0.389, 10.054, 5.397], [3.007, 0.001, 5.69], [4.706, 7.95, 13.221], [3.948, 2.685, 5.681], [3.305, 4.169, 9.004], [1.074, 7.456, 8.126], [0.328, 6.162, 5.36], [9.141, 1.09, 8.687], [9.542, 6.713, 6.238], [1.671, 1.258, 13.134], [3.537, 4.511, 7.454], [4.93, 9.27, 12.204], [4.904, 0.766, 15.614], [0.327, 4.726, 10.435], [3.166, 1.264, 7.845], [1.465, 8.93, 7.485], [0.543, 2.313, 11.221], [3.239, 8.328, 10.555], [2.218, 7.992, 5.16], [0.515, 10.116, 11.371], [6.189, 1.652, 15.128], [8.254, 5.712, 6.125], [2.581, 1.007, 10.503], [6.946, 0.243, 7.061], [1.426, 0.926, 11.588], [9.826, 9.011, 23.436], [2.822, 2.514, 21.867], [8.071, 4.918, 23.862], [8.074, 1.104, 22.347], [9.82, 2.516, 21.864], [4.573, 1.104, 22.35], [0.965, 5.417, 18.449], [4.596, 1.2, 20.292], [2.822, 7.761, 21.85], [1.074, 10.156, 23.868], [8.128, 1.382, 20.322], [8.077, 10.16, 23.868], [9.824, 5.234, 22.048], [6.324, 9.012, 23.44], [6.322, 10.488, 22.058], [1.075, 6.349, 22.33], [4.884, 3.326, 18.982], [7.798, 3.369, 18.696], [4.57, 10.159, 23.873], [1.019, 1.611, 19.877], [9.829, 7.762, 21.848], [2.824, 3.767, 23.448], [6.323, 3.77, 23.444], [8.071, 2.474, 23.819], [4.63, 10.187, 17.596], [9.822, 3.768, 23.446], [9.825, 10.488, 22.052], [4.297, 9.136, 19.283], [2.94, 7.24, 15.948], [3.056, 2.35, 19.581], [4.575, 2.472, 23.824], [2.483, 4.197, 19.013], [8.07, 9.943, 17.364], [1.074, 1.103, 22.346], [8.278, 5.384, 18.617], [2.96, 0.996, 18.066], [1.073, 7.713, 23.806], [9.826, 8.12, 19.591], [1.074, 4.912, 23.864], [10.121, 2.683, 13.172], [10.277, 2.993, 15.102], [1.19, 9.235, 19.573], [6.324, 5.235, 22.042], [8.076, 7.719, 23.801], [6.319, 2.514, 21.863], [2.825, 5.232, 22.05], [2.752, 7.952, 19.791], [8.074, 6.352, 22.328], [1.077, 6.628, 20.198], [4.575, 4.916, 23.864], [8.174, 6.666, 20.222], [2.823, 9.01, 23.438], [9.459, 1.286, 17.952], [9.662, 2.515, 19.658], [1.069, 2.469, 23.821], [4.409, 6.574, 20.175], [6.207, 8.829, 17.367], [9.971, 9.251, 17.785], [6.326, 7.765, 21.849], [8.332, 3.453, 13.022], [9.839, 6.681, 18.18], [0.426, 4.516, 13.019], [0.28, 3.688, 17.45], [2.578, 2.978, 15.561], [4.577, 7.718, 23.801], [8.085, 9.155, 19.32], [6.333, 2.085, 19.614], [2.823, 10.486, 22.054], [6.413, 3.114, 15.677], [6.392, 0.776, 18.123], [4.574, 6.351, 22.329], [0.79, 0.236, 18.026], [6.261, 7.974, 19.628], [2.588, 6.84, 18.077], [7.589, 9.64, 13.899], [5.775, 5.142, 10.163], [5.681, 4.266, 12.632], [4.394, 5.319, 18.33], [6.811, 2.948, 12.381], [0.988, 0.374, 16.135], [7.577, 0.808, 15.572], [3.275, 9.127, 16.546], [1.158, 3.839, 15.915], [8.194, 8.684, 15.74], [3.348, 7.928, 14.084], [4.571, 6.291, 16.243], [8.453, 3.023, 16.466], [9.946, 4.474, 19.6], [6.432, 6.22, 18.28], [1.501, 5.586, 16.16], [6.239, 1.578, 13.411], [2.666, 0.885, 15.097], [6.76, 6.952, 16.084]]}, "structure_after_r2SCAN": {"cell_angstrom": [10.5, 10.5, 29.0], "elements": "O O Si O Si O Si O O O O Si O Si O O Si O O O O O O Si O O O O Si O O O Si Si Si O O Si O O Si O Si O O Si Si O O Si O Si Si O Si Si O O O O O O O O O O O Si O O Si Si Hf O O Hf O Hf Hf O O O O O O Hf O Hf O O O O O Hf Hf O Hf Hf O O Hf Hf O O Hf Hf Hf O O Hf O Hf O O O O O O Hf Hf O O O Hf O Hf O O O O O O O O O O O O Hf O O O Hf Hf Y O Y O O Y Ge O O O Ge O O O Y O O O O Y Y", "tags": "111000110001001010101111110011110111101001001100010100001011100110110101222222112212222211212222122111211211212111222212121211211121111121121121111111111111111111111", "positions_angstrom": [[7.018, 2.934, 10.551], [3.238, 5.596, 9.836], [0.482, 5.633, 11.777], [10.055, 2.446, 8.923], [4.059, 4.326, 5.973], [10.076, 6.903, 7.765], [2.539, 6.925, 10.508], [9.212, 0.981, 12.787], [9.13, 8.247, 5.886], [6.52, 6.773, 7.728], [8.006, 0.011, 5.818], [4.623, 9.219, 10.52], [5.602, 4.932, 5.907], [1.937, 6.441, 5.665], [1.208, 7.332, 9.677], [5.473, 0.71, 6.555], [5.8, 5.739, 11.732], [7.048, 4.171, 7.96], [7.203, 6.52, 11.929], [9.766, 10.467, 7.671], [8.913, 0.429, 10.14], [5.62, 8.161, 9.851], [4.727, 0.142, 9.717], [3.71, 1.387, 9.387], [4.262, 2.939, 9.535], [9.761, 6.683, 11.675], [3.003, 5.303, 5.127], [2.064, 6.485, 7.29], [9.416, 10.366, 11.577], [8.135, 5.649, 16.573], [1.891, 3.396, 9.033], [4.671, 6.764, 12.262], [3.913, 1.186, 6.399], [8.399, 6.592, 10.829], [7.035, 4.298, 9.611], [6.032, 8.285, 14.116], [1.89, 6.438, 11.898], [9.46, 9.825, 6.181], [8.341, 5.162, 10.016], [7.665, 1.368, 8.013], [1.809, 9.397, 5.922], [8.124, 7.712, 9.676], [6.841, 5.403, 6.904], [6.835, 9.361, 7.931], [8.555, 9.155, 12.132], [0.53, 3.305, 9.848], [6.793, 7.977, 8.787], [0.389, 10.054, 5.397], [3.007, 0.001, 5.69], [4.719, 8.143, 13.181], [3.948, 2.685, 5.681], [3.297, 4.196, 9.004], [1.074, 7.456, 8.126], [0.328, 6.162, 5.36], [9.141, 1.09, 8.687], [9.542, 6.713, 6.238], [1.652, 1.413, 13.16], [3.537, 4.511, 7.454], [4.908, 9.411, 12.115], [4.911, 1.138, 15.578], [0.332, 4.784, 10.383], [3.166, 1.264, 7.845], [1.465, 8.93, 7.485], [0.54, 2.388, 11.223], [3.245, 8.377, 10.477], [2.218, 7.992, 5.16], [0.551, 10.207, 11.411], [6.205, 1.971, 15.058], [8.254, 5.712, 6.125], [2.629, 1.086, 10.557], [6.946, 0.243, 7.061], [1.444, 1.032, 11.615], [9.784, 9.569, 23.387], [2.78, 3.072, 21.818], [8.029, 5.476, 23.814], [8.033, 1.661, 22.299], [9.779, 3.074, 21.815], [4.531, 1.661, 22.302], [0.932, 5.889, 18.411], [4.548, 1.716, 20.24], [2.781, 8.319, 21.802], [1.032, 10.713, 23.819], [8.087, 1.898, 20.272], [8.035, 10.718, 23.82], [9.783, 5.792, 21.999], [6.283, 9.57, 23.391], [6.281, 11.046, 22.01], [1.034, 6.907, 22.282], [4.836, 3.79, 18.872], [7.757, 3.86, 18.66], [4.529, 10.717, 23.824], [0.983, 2.106, 19.821], [9.787, 8.32, 21.799], [2.783, 4.325, 23.4], [6.282, 4.328, 23.395], [8.03, 3.032, 23.771], [4.607, 10.638, 17.546], [9.781, 4.326, 23.397], [9.784, 11.046, 22.003], [4.254, 9.633, 19.242], [2.898, 7.657, 15.915], [3.013, 2.832, 19.506], [4.534, 3.03, 23.775], [2.453, 4.704, 19.024], [8.04, 10.401, 17.333], [1.032, 1.66, 22.297], [8.247, 5.868, 18.588], [2.913, 1.465, 17.977], [1.032, 8.271, 23.758], [9.796, 8.601, 19.545], [1.033, 5.47, 23.815], [10.168, 2.794, 13.236], [10.198, 3.384, 15.125], [1.16, 9.737, 19.515], [6.282, 5.793, 21.994], [8.035, 8.277, 23.753], [6.278, 3.072, 21.815], [2.784, 5.79, 22.001], [2.711, 8.456, 19.746], [8.033, 6.91, 22.28], [1.031, 7.144, 20.145], [4.534, 5.474, 23.816], [8.144, 7.176, 20.175], [2.782, 9.568, 23.39], [9.4, 1.751, 17.909], [9.63, 3.016, 19.606], [1.028, 3.027, 23.772], [4.366, 7.095, 20.134], [6.166, 9.296, 17.342], [9.939, 9.716, 17.744], [6.284, 8.323, 21.801], [8.396, 3.57, 12.933], [9.804, 7.154, 18.128], [0.49, 4.58, 12.966], [0.277, 4.101, 17.471], [2.504, 3.364, 15.463], [4.536, 8.276, 23.753], [8.052, 9.644, 19.285], [6.289, 2.573, 19.561], [2.782, 11.044, 22.006], [6.408, 3.473, 15.491], [6.348, 1.26, 18.074], [4.533, 6.909, 22.28], [0.734, 0.723, 17.981], [6.224, 8.47, 19.586], [2.536, 7.33, 18.028], [7.596, 9.957, 13.873], [5.792, 5.237, 10.161], [5.705, 4.376, 12.614], [4.356, 5.807, 18.324], [6.856, 3.084, 12.333], [0.904, 0.823, 16.086], [7.589, 1.185, 15.561], [3.252, 9.583, 16.443], [1.106, 4.221, 15.904], [8.159, 9.081, 15.744], [3.348, 8.183, 14.019], [4.525, 6.735, 16.244], [8.37, 3.468, 16.434], [9.907, 4.974, 19.57], [6.4, 6.695, 18.262], [1.474, 5.974, 16.139], [6.287, 1.724, 13.362], [2.663, 1.244, 15.136], [6.734, 7.379, 16.081]]}, "run_times": ["melt and quench of 2 cells with the learned potential PET-MAD, 64 runs (165 atoms): 2,286 to 6,324 s each on 4 vCPUs (AMD EPYC, Intel Xeon).", "r²SCAN relaxation, 128 runs (165 atoms): 93 to 1,275 s each on 16 vCPUs (AMD EPYC, Intel Xeon).", "HSE06 single point, 4 runs (165 atoms): 415 to 929 s each on 16 vCPUs (AMD EPYC, Intel Xeon)."]}